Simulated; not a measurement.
{"fragment": "CHCHCCH", "formula": "C4H3", "face": "CoSi₂(110)", "about": "Part of a network of reactions for the thermal atomic layer deposition of CoSi2 on itself. The slab was cut from the crystal at rev-vdW-DF2's lattice (a = 5.349 Å), and is 7.6 Å thick, with its lowest 60% of atoms held and Co and Si outermost. In rev-vdW-DF2 its surface energy is 16% above that of the lowest face that was tried, (111), at chemical potentials midway between those of the film's equilibria with its two neighbouring solids. In rev-vdW-DF2's tests of this slab with Cl, CO and an adatom, a finer k-mesh than the energies' moved an energy of adsorption by up to 0.03 eV (1.8%), a wider cell (where the site was the same) by 0.02 eV (1.3%), and more held layers by 0.03 eV (1.8%), where the percentages are of those energies' mean size.", "method": "Plane-wave PAW DFT. rev-vdW-DF2 made the structures and vibrations, from starts that learned potentials proposed, and r²SCAN+rVV10, optB88-vdW and RPBE are single points on those structures. optB88-vdW is close kin to rev-vdW-DF2, so their agreement shows little, and RPBE has no dispersion, so it binds large fragments too weakly. A star marks what is adsorbed. Each fragment is alone in its cell on a clean face, where a film that grows is crowded and rough. Energies are electronic, with no zero-point energy unless they say so. The slab is Co30Si60, with its lowest 54 atoms held, in a cell of 1.21 nm² by 25 Å, with a dipole correction. Its k-mesh is 2×2 shifted for structures and 3×3 shifted for energies, which are extrapolated from a Gaussian smearing of 0.2 eV. Each energy had a search for lower electronic states. rev-vdW-DF2's also tested for a magnet, and the other methods have spin only where it found one. Free molecules and solids were relaxed in rev-vdW-DF2 too, in cells and meshes of their own, and each method has one cutoff for them and the slab. Atoms count as bonded within 1.22 times the sum of their covalent radii plus 0.1 Å, and hollows of different stacking aren't told apart. Wavenumbers are with the slab held still, so by the reduced mass the stretch of a bond to one of its atoms is too low, by up to about half where that atom is much the lighter.", "search": "The learned potential PET-MAD relaxed 112 starts, which were made by docking it at random sites. It then tried 64 changes to the lowest. Another learned potential relaxed 144 more starts. DFT relaxed 5 of the proposed structures.", "known_errors": ["Against 9 binding energies of H, O and small molecules on Ru, Rh and Ir, derived from measurements, the mean absolute error was 0.33 eV (29% of the mean size) in rev-vdW-DF2, 0.49 (43%) in r²SCAN+rVV10, 0.33 (29%) in optB88-vdW and 0.29 (25%) in RPBE. In rev-vdW-DF2, all of them were too strong. RPBE's error is mostly that of NH₃ and two alkanes, which it binds too weakly or not at all. In rev-vdW-DF2, 7 differences between them of over 0.2 eV (0.61 on average) were 25% off, and 100% had the right sign. So rev-vdW-DF2 missed our pass mark (0.2 eV and 25%, with differences under 50% off and 85% right in sign). Trends between faces are barely tested. No measured case had a halogen, a precursor or a large ligand, or was on Mo or a compound.", "A random 75 early fragments were searched again, about three times as hard and from another seed. In rev-vdW-DF2 that found a state over 0.1 eV lower (3% of a mean formation energy) in 6 of them, by at most 0.8 eV. The larger ones among them had had about 50 to 65 starts on PET-MAD, where later ones have 112."], "first_starts_that_became_something_else_on_PET-MAD": {"CHCCHC* + H*": 1}, "formation_energy_eV": {"reaction": "4 CH4(g) → CHCHCCH* + 6.5 H2(g)", "rev-vdW-DF2": 4.28, "r²SCAN+rVV10": 4.64, "optB88-vdW": 4.26, "RPBE": 5.56, "range": "1.30 eV, 28% of their mean size (0.38 eV without RPBE)", "signs": "agree"}, "in_rev-vdW-DF2": {"bonded": "C to 1 Si; C to 1 Co and 1 Si (×2); C to 1 Co", "bonds_to_the_slab_Å": {"C1–Si(s)": [1.88], "C3–Si(s)": [1.85], "C3–Co(s)": [2.37], "C4–Co(s)": [2.14], "C6–Si(s)": [1.9], "C6–Co(s)": [2.04]}, "own_bonds_Å": {"C1–H2": 1.1, "C1–C3": 1.41, "C3–C4": 1.44, "C4–H5": 1.1, "C4–C6": 1.43, "C6–H7": 1.09}, "bader_charge_e": -2.19, "bader_charges_e": {"C1": -0.74, "H2": 0.05, "C3": -0.72, "C4": -0.08, "H5": 0.05, "C6": -0.8, "H7": 0.05}, "work_function_eV": {"clean": 5.09, "with_it": 4.69}, "d_band_centre_of_the_bonded_atoms_when_clean_eV": -1.17, "largest_move_of_a_slab_atom_Å": 0.3, "poses_and_their_eV_above_it_on_the_structures_mesh": [["C to 1 Si; C to 1 Co and 1 Si (×2); C to 1 Co", 0.0], ["C to 1 Si (×2); C to 1 Co; C to 1 Co and 1 Si", 0.01], ["C to 1 Co and 1 Si (×2); C to 1 Si", 0.39], ["C to 1 Co and 1 Si (×3)", 0.45], ["C to 1 Co and 1 Si (×2); C to 1 Co", 0.59]], "structure_Å": "C1 0.00 0.00 1.54; H2 -0.54 0.13 2.49; C3 1.30 0.50 1.34; C4 2.19 1.37 2.07; H5 1.85 1.85 2.99; C6 3.52 1.63 1.61; H7 4.13 2.31 2.21; Si(s) -0.70 -0.97 0.09; Co(s) 2.28 2.30 0.14; Si(s) 2.00 -0.15 -0.26; Si(s) 4.27 0.73 0.12"}, "run_times": ["a search for a fragment's poses with the learned potential PET-MAD (97 atoms): 843 s on 16 vCPUs (AMD EPYC).", "relaxations with a learned potential, and not DFT (97 atoms): 32 s on one shared H100.", "rev-vdW-DF2 relaxation of a slab, 6 runs (90 to 97 atoms): 25 to 304 s each on 16 vCPUs (AMD EPYC, Intel Xeon).", "rev-vdW-DF2 single point on a slab, with a search for lower electronic states, 3 runs (90 to 97 atoms): 59 to 791 s each on 16 vCPUs (AMD EPYC, Intel Xeon).", "r²SCAN+rVV10 single point on a slab, with a search for lower electronic states, 2 runs (90 to 97 atoms): 132 to 142 s each on 16 vCPUs (AMD EPYC).", "optB88-vdW single point on a slab, with a search for lower electronic states, 2 runs (90 to 97 atoms): 57 to 154 s each on 16 vCPUs (AMD EPYC, Intel Xeon).", "RPBE single point on a slab, with a search for lower electronic states, 2 runs (90 to 97 atoms): 38 to 50 s each on 16 vCPUs (AMD EPYC).", "rev-vdW-DF2 force constants of an adsorbate by finite differences in the DFT code, 2 runs (97 atoms): 486 to 681 s each on 16 vCPUs (Intel Xeon)."]}